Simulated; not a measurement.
{"fragment": "Al(CH3CH(CH2)CH3)2F", "formula": "AlC8H18F", "abbreviations": {"CH3CH(CH2)CH3": "isobutyl, C4H9"}, "face": "Al₃Ti(110)", "about": "Part of a network of reactions for the thermal atomic layer deposition of Al3Ti on itself. The slab was cut from the crystal at rev-vdW-DF2's lattice (a = 3.833, c = 8.610 Å), and is 8.1 Å thick, with its lowest 57% of atoms held and Al outermost. In rev-vdW-DF2 it had the lowest surface energy of 23 endings of 9 low-index faces that aren't polar, each in its smallest cell, at chemical potentials midway between those of the film's equilibria with its two neighbouring solids. In rev-vdW-DF2's tests of this slab with Cl, CO and an adatom, a finer k-mesh than the energies' moved an energy of adsorption by up to 0.03 eV (1.9%), a wider cell (where the site was the same) by 0.007 eV (0.5%), and more held layers by 0.07 eV (4.5%), where the percentages are of those energies' mean size.", "method": "Plane-wave PAW DFT. rev-vdW-DF2 made the structures and vibrations, from starts that learned potentials proposed, and r²SCAN+rVV10, optB88-vdW and RPBE are single points on those structures. optB88-vdW is close kin to rev-vdW-DF2, so their agreement shows little, and RPBE has no dispersion, so it binds large fragments too weakly. A star marks what is adsorbed. Each fragment is alone in its cell on a clean face, where a film that grows is crowded and rough. Energies are electronic, with no zero-point energy unless they say so. The slab is Al88Ti24, with its lowest 64 atoms held, in a cell of 1.87 nm² by 27.5 Å, with a dipole correction. Its k-mesh is 2×2 shifted for structures and 2×2 shifted for energies, which are extrapolated from a Gaussian smearing of 0.2 eV. Each energy had a search for lower electronic states. rev-vdW-DF2's also tested for a magnet, and the other methods have spin only where it found one. Free molecules and solids were relaxed in rev-vdW-DF2 too, in cells and meshes of their own, and each method has one cutoff for them and the slab. Atoms count as bonded within 1.22 times the sum of their covalent radii plus 0.1 Å, and hollows of different stacking aren't told apart. Wavenumbers are with the slab held still, so by the reduced mass the stretch of a bond to one of its atoms is too low, by up to about half where that atom is much the lighter.", "search": "The learned potential PET-MAD relaxed 112 starts, which were made by docking it at random sites. It then tried 96 changes to the lowest. Another learned potential relaxed 144 more starts. DFT relaxed 5 of the proposed structures.", "known_errors": ["Against 9 binding energies of H, O and small molecules on Ru, Rh and Ir, derived from measurements, the mean absolute error was 0.33 eV (29% of the mean size) in rev-vdW-DF2, 0.49 (43%) in r²SCAN+rVV10, 0.33 (29%) in optB88-vdW and 0.29 (25%) in RPBE. In rev-vdW-DF2, all of them were too strong. RPBE's error is mostly that of NH₃ and two alkanes, which it binds too weakly or not at all. In rev-vdW-DF2, 7 differences between them of over 0.2 eV (0.61 on average) were 25% off, and 100% had the right sign. So rev-vdW-DF2 missed our pass mark (0.2 eV and 25%, with differences under 50% off and 85% right in sign). Trends between faces are barely tested. No measured case had a halogen, a precursor or a large ligand, or was on Mo or a compound.", "In all 26 whole reactions that were checked against tabulated enthalpies (of metal halides, carbonyls and RuO₄), all four methods put the way from the gaseous precursor to the film too far uphill, by a mean 1.6 to 1.9 eV a molecule (47% to 57% of the mean size). Their spread doesn't show this error, and how it's shared among the steps is unknown.", "A random 75 early fragments were searched again, about three times as hard and from another seed. In rev-vdW-DF2 that found a state over 0.1 eV lower (3% of a mean formation energy) in 6 of them, by at most 0.8 eV. The larger ones among them had had about 50 to 65 starts on PET-MAD, where later ones have 112."], "first_starts_that_became_something_else_on_PET-MAD": {"Al(CH3CH(CH2)CH3)F* + CH3CH(CH2)CH3*": 11}, "adsorption_energy_eV": {"reaction": "Al(CH3CH(CH2)CH3)2F(g) → Al(CH3CH(CH2)CH3)2F*", "rev-vdW-DF2": -1.59, "r²SCAN+rVV10": -1.78, "optB88-vdW": -1.64, "RPBE": -0.2, "range": "1.58 eV, 121% of their mean size (0.19 eV without RPBE)", "signs": "agree"}, "formation_energy_eV": {"reaction": "Al(solid) + 8 CH4(g) + HF(g) → Al(CH3CH(CH2)CH3)2F* + 7.5 H2(g)", "rev-vdW-DF2": 2.21, "r²SCAN+rVV10": 2.64, "optB88-vdW": 1.9, "RPBE": 4.84, "range": "2.94 eV, 101% of their mean size (0.74 eV without RPBE)", "signs": "agree"}, "desorption": {"about": "Whole, by detailed balance with an ideal gas, assuming that every collision sticks with no barrier, on 15 sites a nm². It may react sooner. The adsorbate's atoms vibrate harmonically on a rigid slab, with imaginary modes and those under 50 cm⁻¹ raised to that, which understates the entropy of what is loosely bound.", "°C": [200, 300, 400], "rev-vdW-DF2_zero_point_change_on_adsorbing_eV": -0.02, "free_energy_of_adsorption_at_10_Pa_eV": {"rev-vdW-DF2": [-0.13, 0.17, 0.46], "r²SCAN+rVV10": [-0.32, -0.03, 0.27], "optB88-vdW": [-0.18, 0.12, 0.42]}, "log10_rate_constant_per_s": {"rev-vdW-DF2": [2.4, 5.2, 7.2], "r²SCAN+rVV10": [0.3, 3.5, 5.8], "optB88-vdW": [1.9, 4.8, 6.8], "range": [2.1, 1.7, 1.4]}, "unbound_at_this_structure_or_too_weakly_bound_for_a_rate_in": ["RPBE"]}, "in_rev-vdW-DF2": {"bonded": "Al to 3 Al and 1 Ti; C to 1 Al; F to 1 Al", "bonds_to_the_slab_Å": {"Al1–Al(s)": [2.68, 2.9, 3.07], "Al1–Ti(s)": [2.88], "C15–Al(s)": [2.27], "F28–Al(s)": [1.88]}, "own_bonds_Å": {"Al1–C2": 2.0, "C2–C5": 1.53, "C5–C7": 1.53, "C5–C11": 1.53, "Al1–C15": 2.19, "C15–C18": 1.55, "C18–C20": 1.53, "C18–C24": 1.53, "Al1–F28": 1.88}, "bader_charge_e": -0.97, "bader_charges_e": {"Al1": 1.62, "C2": -0.65, "C5": 0.08, "C7": 0.02, "C11": 0.01, "C15": -0.85, "C18": 0.07, "C20": 0.01, "C24": 0.02, "F28": -0.97}, "work_function_eV": {"clean": 4.31, "with_it": 4.2}, "d_band_centre_of_the_bonded_atoms_when_clean_eV": 1.23, "largest_move_of_a_slab_atom_Å": 0.17, "wavenumbers_cm-1": "33 38 44 53 65 82 85 100 114 149 165 191 205 224 238 243 246 277 307 322 346 378 381 406 410 428 473 516 613 641 801 804 890 899 928 929 937 939 986 999 1049 1056 1139 1143 1158 1163 1174 1179 1286 1294 1302 1303 1343 1347 1362 1365 1374 1383 1424 1431 1434 1436 1445 1447 1448 1457 2806 2826 2830 2853 2892 2903 2909 2910 2917 2934 2959 2974 2983 2987 2988 2989 2995 3026", "poses_and_their_eV_above_it_on_the_structures_mesh": [["Al to 3 Al and 1 Ti; C to 1 Al; F to 1 Al", 0.0], ["Al to 2 Al and 1 Ti; F to 1 Al", 0.12]], "structure_Å": "Al1 0.00 0.00 1.58; C2 0.76 -1.21 2.97; H3 0.40 -0.85 3.96; H4 0.23 -2.17 2.82; C5 2.27 -1.48 3.05; H6 2.63 -1.73 2.03; C7 2.59 -2.69 3.94; H8 2.07 -3.59 3.58; H9 3.67 -2.90 3.96; H10 2.26 -2.50 4.97; C11 3.04 -0.25 3.53; H12 2.70 0.05 4.54; H13 2.89 0.62 2.87; H14 4.12 -0.44 3.57; C15 0.12 2.03 2.40; H16 0.81 2.87 2.14; H17 0.73 1.53 3.17; C18 -1.15 2.63 3.05; H19 -1.97 2.65 2.30; C20 -0.90 4.08 3.51; H21 -1.82 4.52 3.94; H22 -0.11 4.11 4.28; H23 -0.58 4.71 2.67; C24 -1.63 1.78 4.23; H25 -1.86 0.75 3.93; H26 -2.55 2.21 4.67; H27 -0.86 1.75 5.02; F28 -1.82 -0.41 1.84; Ti(s) 0.13 -0.25 -1.29; Al(s) 2.52 0.57 -0.07; Al(s) -2.30 -1.01 0.12; Al(s) 0.32 2.25 0.15"}, "doubts": ["Some of these results are doubtful; see the notes after them."], "notes_on_the_results": {"doubts": ["In DFT 3 of its 5 starts didn't stay whole, and the lowest of those became Al(CH3CH(CH2)CH3)F* + CH3CH(CH2)CH3*, so this minimum may be a high and short-lived one, whose energy is no guide to how strongly the face binds it."]}, "run_times": ["a search for a fragment's poses with the learned potential PET-MAD (140 atoms): 1,331 s on 16 vCPUs (AMD EPYC).", "relaxations with a learned potential, and not DFT (140 atoms): 48 s on one shared H100.", "rev-vdW-DF2 relaxation of a slab, 6 runs (112 to 140 atoms): 39 to 978 s each on 16 vCPUs (AMD EPYC, Intel Xeon).", "rev-vdW-DF2 single point on a slab, with a search for lower electronic states, 3 runs (112 to 140 atoms): 21 to 681 s each on 16 vCPUs (AMD EPYC, Intel Xeon).", "r²SCAN+rVV10 single point on a slab, with a search for lower electronic states, 2 runs (112 to 140 atoms): 121 to 273 s each on 16 vCPUs (AMD EPYC, Intel Xeon).", "optB88-vdW single point on a slab, with a search for lower electronic states, 2 runs (112 to 140 atoms): 41 to 65 s each on 16 vCPUs (AMD EPYC).", "RPBE single point on a slab, with a search for lower electronic states, 2 runs (112 to 140 atoms): 27 to 32 s each on 16 vCPUs (AMD EPYC).", "rev-vdW-DF2 force constants of an adsorbate by finite differences in the DFT code, 5 runs (140 atoms): 728 to 3,055 s each on 16 vCPUs (AMD EPYC, Intel Xeon)."]}